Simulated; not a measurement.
{"guest": "Ta", "face": "IrSi(011)", "about": "Ta in place of Si, from the face inwards. That bears on whether it gathers at the face of a growing film of IrSi, or is buried in it. The face was cut from the crystal with a = 5.56, b = 3.29, c = 6.27 Å, with Si outermost.", "method": "Plane-wave PAW DFT in VASP 6.6.1, with its usual datasets at 450 eV. rev-vdW-DF2 made the structures, from the proposals of the learned potential PET-MAD. RPBE, BEEF-vdW and r²SCAN+rVV10 are single points on those, with all lengths scaled to each one's own lattice. The face is an ideal one, in a small cell with no other defect, and energies are electronic unless they say otherwise. The slab is Ir32Si32, 10.3 Å thick with its lowest 20 atoms held, in a cell of 0.79 nm² by 24.1 Å. Its k-mesh is 3×3 for structures and 4×4 shifted for energies, which are extrapolated from a Gaussian smearing of 0.2 eV, and have a dipole correction. The slab's runs have no spin, and each state was tested for a magnet from one start in rev-vdW-DF2. Against rev-vdW-DF2's, lengths are +0.6% in RPBE, +0.3% in BEEF-vdW, -0.5% in r²SCAN+rVV10. The guest is counted from solid Ta, and the atom that it replaces from solid Si, which needn't be in equilibrium with this compound.", "search": "One Si atom was replaced in each of 4 of its planes. At each site, PET-MAD relaxed 32 starts up to 1.5 Å off the site, and DFT the lowest one or two that stayed within 2.4 Å of it and left the other atoms on theirs. Any structure in which whole planes of the film had slid was set aside, even if lower, since these values are for the unfaulted film. The guest may be lower between the atoms, on top of the face, or where a neighbour has filled the site, none of which is sought here, and nor is any barrier.", "known_errors": ["Our check against measurements, mostly quoted ones, had only lone atoms in pure metals, with no halogen and only two on a lattice site. It added the interstitials' zero-point energies. For the deepest H's energy against the enthalpy of solution in the bulk, in 14 cases (H), rev-vdW-DF2 was off by a mean 0.11 eV (24% of their mean size), and by 21% in the changes between them, which met our mark. The first figure is 42% in RPBE, 52% in BEEF-vdW and 23% in r²SCAN+rVV10. For the face's state against the deepest, beside the enthalpy of segregation, in 15 cases (C, S, Si and H), rev-vdW-DF2 was off by a mean 0.29 eV (23% of their mean size), and by 56% in the changes between them, which missed our mark. The first figure is 25% in RPBE, 25% in BEEF-vdW and 30% in r²SCAN+rVV10. Those on a lattice site were off by 0.70 eV (50%) and 0.75 eV (79%), against measurements that we had marked beforehand as weak.", "In random samples, the differences between a case's states and tops moved by a mean 0.01 eV (1% of their mean size) and at most 0.10 eV, in 174 cases, with two more k-points each way in rev-vdW-DF2. Lone atoms' formation energies then moved by a mean 0.01 eV (1% of their mean size) and at most 0.14 eV, in 171 cases. The Bader charges' grid wasn't tested.", "Our DFT code, a second code with its own datasets, differed on the energies between states and tops by a mean 0.02 eV (1% of their mean size) and at most 0.14 eV, in 122 cases, and in r²SCAN+rVV10 by a mean 0.02 eV (1% of their mean size) and at most 0.15 eV, in 122 cases. It didn't repeat the formation energies.", "On lattice sites, a larger slab moved those differences in rev-vdW-DF2 by a mean 0.11 eV (13% of their mean size) and at most 0.53 eV, in 18 cases, and the formation energies by a mean 0.09 eV (5% of their mean size) and at most 0.59 eV, in 20 cases.", "Between the atoms, a larger slab moved those differences in rev-vdW-DF2 by a mean 0.08 eV (4% of their mean size) and at most 0.37 eV, in 9 cases, and the formation energies by a mean 0.05 eV (4% of their mean size) and at most 0.20 eV, in 9 cases.", "With three times the starts, on the same potential, 1 of 119 states and 1 of 15 tops were new or over 0.05 eV lower."], "sites": [{"site_under_the_outermost_atoms_Å": 0.0, "the_guest_lies": "in the site", "formation_energy_eV": {"rev-vdW-DF2": 1.4, "RPBE": 1.4, "BEEF-vdW": 1.43, "r²SCAN+rVV10": 1.42, "range": "0.03 eV, 2% of their mean size", "signs": "agree"}, "energy_over_that_at_4.5_Å_eV": {"rev-vdW-DF2": 0.48, "RPBE": 0.48, "BEEF-vdW": 0.33, "r²SCAN+rVV10": 0.43, "range": "0.15 eV, 35% of their mean size", "signs": "agree"}, "in_rev-vdW-DF2": {"move_off_the_site_Å": 0.46, "height_over_the_clean_face's_outermost_atoms_Å": 0.44, "nearest_neighbours_Å": {"Ir": [2.52, 2.53, 2.57, 2.6], "Si": [2.83]}, "bader_charge_e": 1.2, "largest_move_of_a_film_atom_Å": 0.2, "it_and_its_neighbours_Å": "Ta 0.00 0.00 0.44; Ir -2.23 0.49 -0.65; Ir 1.01 -1.90 -0.90; Ir -0.08 2.25 -0.79; Ir 2.27 0.58 -0.70; Si -1.29 -1.55 -1.55"}}, {"site_under_the_outermost_atoms_Å": 1.5, "the_guest_lies": "in the site", "formation_energy_eV": {"rev-vdW-DF2": 1.0, "RPBE": 1.0, "BEEF-vdW": 1.13, "r²SCAN+rVV10": 1.11, "range": "0.13 eV, 12% of their mean size", "signs": "agree"}, "energy_over_that_at_4.5_Å_eV": {"rev-vdW-DF2": 0.08, "RPBE": 0.09, "BEEF-vdW": 0.03, "r²SCAN+rVV10": 0.11, "range": "0.08 eV, of values near zero", "signs": "too near zero to tell"}, "in_rev-vdW-DF2": {"move_off_the_site_Å": 0.49, "height_over_the_clean_face's_outermost_atoms_Å": -1.63, "nearest_neighbours_Å": {"Ir": [2.51, 2.55, 2.55, 2.59, 2.62, 2.66], "Si": [2.76, 3.02]}, "bader_charge_e": 1.5, "largest_move_of_a_film_atom_Å": 0.55, "it_and_its_neighbours_Å": "Ta 0.00 0.00 -1.63; Ir 0.84 -2.02 -0.40; Ir -2.24 0.59 -0.57; Ir -0.71 -0.80 -3.94; Ir 2.15 0.56 -0.30; Ir -0.13 2.45 -0.71; Ir 0.62 1.73 -3.56; Si -1.40 -1.52 0.21; Si -2.82 -0.39 -2.65"}}, {"site_under_the_outermost_atoms_Å": 2.7, "the_guest_lies": "in the site", "formation_energy_eV": {"rev-vdW-DF2": 0.55, "RPBE": 0.52, "BEEF-vdW": 0.63, "r²SCAN+rVV10": 0.58, "range": "0.11 eV, 19% of their mean size", "signs": "agree"}, "energy_over_that_at_4.5_Å_eV": {"rev-vdW-DF2": -0.37, "RPBE": -0.39, "BEEF-vdW": -0.47, "r²SCAN+rVV10": -0.42, "range": "0.10 eV, 24% of their mean size", "signs": "agree"}, "in_rev-vdW-DF2": {"move_off_the_site_Å": 0.3, "height_over_the_clean_face's_outermost_atoms_Å": -2.37, "nearest_neighbours_Å": {"Ir": [2.47, 2.54, 2.59, 2.61, 2.64, 2.68], "Si": [2.93, 3.0]}, "bader_charge_e": 1.58, "largest_move_of_a_film_atom_Å": 0.52, "it_and_its_neighbours_Å": "Ta 0.00 0.00 -2.37; Ir 0.64 0.90 -0.16; Ir -0.91 2.04 -3.59; Ir 2.25 -0.51 -3.54; Ir -0.68 -1.67 -0.48; Ir 0.21 -2.43 -3.39; Ir -2.20 -0.51 -3.81; Si 1.34 1.51 -4.49; Si 2.80 0.44 -1.38"}}, {"site_under_the_outermost_atoms_Å": 4.5, "the_guest_lies": "in the site", "formation_energy_eV": {"rev-vdW-DF2": 0.92, "RPBE": 0.91, "BEEF-vdW": 1.1, "r²SCAN+rVV10": 1.0, "range": "0.19 eV, 19% of their mean size", "signs": "agree"}, "in_rev-vdW-DF2": {"move_off_the_site_Å": 0.59, "height_over_the_clean_face's_outermost_atoms_Å": -4.51, "nearest_neighbours_Å": {"Ir": [2.48, 2.52, 2.55, 2.64, 2.66, 2.67], "Si": [2.9, 3.01]}, "bader_charge_e": 1.53, "largest_move_of_a_film_atom_Å": 0.65, "it_and_its_neighbours_Å": "Ta 0.00 0.00 -4.51; Ir -0.69 -0.78 -6.77; Ir 0.95 -2.03 -3.36; Ir -2.22 0.51 -3.37; Ir -0.20 2.45 -3.55; Ir 2.23 0.52 -3.16; Ir 0.64 1.75 -6.41; Si -1.34 -1.53 -2.45; Si -2.82 -0.35 -5.51"}}], "doubts": ["Some of these results are doubtful; see the notes after them."], "notes_on_the_results": {"doubts": ["The state at 1.5 Å has a whole plane of the film shifted sideways by 0.3 Å, so its energy may depend on the slab's size.", "The state at 2.7 Å has a whole plane of the film shifted sideways by 0.3 Å, so its energy may depend on the slab's size.", "The state at 4.5 Å has a whole plane of the film shifted sideways by 0.5 Å, so its energy may depend on the slab's size."]}, "run_times": ["rev-vdW-DF2 single points on a crystal at several volumes in VASP, 3 runs (1 to 8 atoms): 395 to 931 s each on 16 vCPUs (AMD EPYC).", "RPBE single points on a crystal at several volumes in VASP, 3 runs (1 to 8 atoms): 23 to 225 s each on 16 vCPUs (AMD EPYC).", "BEEF-vdW single points on a crystal at several volumes in VASP, 3 runs (1 to 8 atoms): 386 to 875 s each on 16 vCPUs (AMD EPYC).", "r²SCAN+rVV10 single points on a crystal at several volumes in VASP, 3 runs (1 to 8 atoms): 97 to 589 s each on 16 vCPUs (AMD EPYC).", "a search with the learned potential PET-MAD, 5 runs (64 atoms): 43 to 118 s each on 16 vCPUs (AMD EPYC, Intel Xeon).", "rev-vdW-DF2 relaxation of a slab in VASP, with the learned potential PET-MAD choosing the steps, 6 runs (64 atoms): 738 to 1,583 s each on 16 vCPUs (AMD EPYC).", "rev-vdW-DF2 single point on a slab in VASP, with Bader's charges by critic2, 5 runs (64 atoms): 333 to 665 s each on 16 vCPUs (AMD EPYC, Intel Xeon).", "RPBE, BEEF-vdW and r²SCAN+rVV10 single points on a slab in VASP, 5 runs (64 atoms): 1,729 to 3,326 s each on 16 vCPUs (AMD EPYC, Intel Xeon).", "rev-vdW-DF2 test for spin in VASP, 5 runs (64 atoms): 1,189 to 1,404 s each on 16 vCPUs (AMD EPYC, Intel Xeon)."]}